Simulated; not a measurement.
{"formula": "La12YSn3", "space_group": "P4/mmm", "property": "orbital make-up of the electronic states", "method": {"name": "r²SCAN, with Löwdin's projections of the states", "program": "our DFT code", "known_error": "In our tests on 61 crystals, our DFT code and VASP agreed within 0.05 eV on a centre and 1 point on a share nine times in ten, but another choice of orbitals often changes a share by 10 to 60% of itself, and typically moves a centre by 0.1 eV, or by 0.3 for an early metal's d and 0.7 for a metal's p."}, "notes": ["Our DFT code projects the states on free atoms' orbitals, made orthogonal by Löwdin's method, and our own script averages over energy, so counts and shares are approximate.", "The values leave out spin–orbit coupling.", "The remaining notes are on the crystal's structure and ground state.", "r²SCAN can give a metal moments that are too large, or that the real one lacks, and can choose the wrong order."], "structure": {"cell": {"a": 5.088, "c": 20.6}, "sites": [["La", "1a", 0, 0, 0], ["La", "1b", 0, 0, 0.5], ["La", "2g", 0, 0, 0.2555], ["La", "4i", 0, 0.5, 0.1324], ["La", "4i", 0, 0.5, 0.3784], ["Y", "1c", 0.5, 0.5, 0], ["Sn", "1d", 0.5, 0.5, 0.5], ["Sn", "2h", 0.5, 0.5, 0.2561]], "relaxed_in": "r²SCAN", "starting_structure": "a calculated one from the Alexandria database"}, "values": {"filled_shells": null, "shares_at_the_fermi_level_percent": null}, "ground_state": {"method": "r²SCAN", "program": "our DFT code", "energy_above_hull_meV_per_atom": 29, "magnetic_order": "antiferromagnetic"}, "notes_on_the_results": {"notes": ["A run for this analysis departs from the ground state's: a moment differs by 0.30 μB. So one of the two isn't converged, or they are in different states. For that reason its figures, which follow, don't count as the crystal's values. Filled states per atom, of the shells that this analysis covers, with their centre, and in brackets their mean energies around the 10% and the 90% mark: La 5d, 2.3 electrons at −1.12 eV (−3.09 to −0.19); La 4f, 0.1 electrons at −0.81 eV (−2.08 to −0.09); Y 4d, 1.8 electrons at −0.76 eV (−1.66 to −0.16); Sn 5s, 1.4 electrons at −7.09 eV (−7.33 to −6.74); Sn 5p, 2.8 electrons at −1.88 eV (−2.64 to −1.02). Energies are from the Fermi level, and states are counted down to −12 eV, or −17 for La 5d, Y 4d, Sn 5s and Sn 5p. A shell may have gaps between its marks, and a little weight in a distant band can pull either one far out. The d shells of La and Y are wide enough to take in part of their neighbours' states, so their counts can be too high. The f shell of La is empty in the free atom, so what is counted in it is mixed in from other states, and depends much on the projection.", "A run for this analysis departs from the ground state's: a moment differs by 0.30 μB. So one of the two isn't converged, or they are in different states. For that reason its figures, which follow, don't count as the crystal's values. States at the Fermi level, per eV and per atom of each element: La 5d 1.171, La 4f 0.130, Y 4d 1.059, Sn 5s 0.018 and Sn 5p 0.296. So the states there are 74% La 5d, 8% La 4f, 6% Y 4d, 5% Sn 5p and 8% in other orbitals. The d shells of La and Y are wide enough to take in part of their neighbours' states, so their shares can be too high. The f shell of La is empty in the free atom, so its share depends much on the projection. All the states, of both spins, per eV and atom: 1.194 at the Fermi level. Below it they average 1.170 over 0.3 eV and 1.059 over 1.5 eV, and above it 1.334 and 1.468. Within 1.5 eV of the Fermi level, and averaged over about 0.1 eV, that density is highest (1.91) at +0.95 eV. It is lowest (0.75) at −1.20 eV."]}, "run_times": {"this_property": ["Our DFT code, r²SCAN single point with density of states (32 atoms, 147 k-points, 507-point k-mesh for the density of states, spin-polarised): 5.9 min on 32 vCPUs (Intel Xeon).", "Our DFT code, r²SCAN single point with density of states, 3 runs (32 atoms, 507-point k-mesh for the density of states, spin-polarised): from 9.8 min (147 k-points) to 35 min (363 k-points) on 16 vCPUs (AMD EPYC), summing to 76 min.", "Together these used 23 vCPU-hours."]}}